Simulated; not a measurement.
{"formula": "ZnIn2GeN4", "space_group": "I-42m", "property": "large polarons", "method": {"name": "r²SCAN, by Fröhlich's model and Feynman's solution of it, from the band masses, the Born charges and the vibrations at Γ", "program": "dft", "known_error": "In our tests on six simple semiconductors and halides, the electrons' coupling lay within 20% of the value that follows from measurements in five (listed by Devreese, arXiv:cond-mat/0004497) and was half of it in CuCl (whose measured phonon we took from memory), and holes, edges of d or f bands and compounds of Pb, Bi or Po weren't tested."}, "notes": ["Spin–orbit coupling is left out. Where an edge is made of the levels of In, other than s levels, it can change that carrier's mass severalfold, and the other values change with the mass.", "Masses are in electron masses, at the polar phonons' energy from each band edge, and α is the Fröhlich coupling. The model leaves out short-range forces, which can trap a carrier whatever its α."], "caution": "Some of these results are doubtful; see the notes after them.", "values": {"electron_frohlich_coupling": 0.265, "electron_polaron_binding_meV": 20, "electron_polaron_mass_m_e": 0.11, "hole_frohlich_coupling": 0.792, "hole_polaron_binding_meV": 59, "hole_polaron_mass_m_e": 1.3, "mean_longitudinal_polar_phonon_meV": 73}, "structure": {"cell": {"a": 4.774, "c": 9.396}, "sites": [["Zn", "2a", 0, 0, 0], ["In", "4d", 0, 0.5, 0.25], ["Ge", "2b", 0, 0, 0.5], ["N", "8i", 0.2318, 0.2318, 0.3896]], "relaxed_in": "r²SCAN", "starting_structure": "a calculated one from the Alexandria database"}, "ground_state": {"method": "r²SCAN", "program": "dft", "energy_above_hull_meV_per_atom": 47, "magnetic_order": "none"}, "notes_on_the_results": {"notes": ["ε∞ is 7.02 and ε₀ is 12.4, and 1/ε∞ − 1/ε₀, as a mean over directions, is 0.0616. The longitudinal polar modes that screen most lie between 59 and 88 meV.", "Electrons, at Γ: the conductivity mass is 0.11, and α uses ⟨√m⟩² = 0.098. Summed over the polar modes, α is 0.27, and with a mean phonon of 73 meV the length √(ħ/2mω) is 23.0 Å. The polaron is bound by 19.5 meV, and its mass is 0.11.", "Holes, at Γ: the conductivity mass is 1.1, and α uses ⟨√m⟩² = 0.87, over 2 bands. Summed over the polar modes, α is 0.79, and with a mean phonon of 73 meV the length √(ħ/2mω) is 7.7 Å. The polaron is bound by 58.8 meV, and its mass is 1.3. With the band's anisotropy, the coupling adds to the polaron's mass, to first order, as α = 0.91 would in a round band. By direction and band, the masses run from about 0.094 to 4.5 or more, so one mass stands for them only roughly.", "Each band within 0.12 eV of an edge is calculated out to 0.4 Å⁻¹ from it, and interpolated smoothly between the calculated directions. The conductivity mass is from the carriers' mean squared speed in those bands, by Boltzmann's weights. Their kT is set to two fifths of the phonons' energy, so that a parabolic band's current would be carried at that energy.", "For the coupling and the range of masses, a band is taken as a parabola in each direction, which understates α and the polaron's mass where it flattens further out. Where it doesn't reach the phonons' energy, the parabola is fitted where it comes nearest to that, and is rough. In the coupling, a split-off band counts by its Boltzmann factor at 300 K, or is left out if it's over 0.04 eV away and flat in some direction. A polaron's mass is the conductivity mass times the factor that Feynman's whole solution gives for the ellipsoid that best fits its band.", "With so narrow a calculated gap, ε∞ and a light band's mass can be far off, and the polarons' values with them.", "The remaining notes are on the crystal's structure and ground state.", "At its size, the gap in r²SCAN is typically 20 to 40% too narrow, by our tests, and can be under half the real one."]}, "run_times": {"this_property": ["r²SCAN DFPT Γ-point phonons, permittivity and Born charges with their ground state (8 atoms, 400 k-points, further k-points of its own for the field's response): 23 s on 16 vCPUs (AMD EPYC).", "r²SCAN single point with band energies (8 atoms, 200 k-points, bands at 49 k-points): 12 s on 4 vCPUs (AMD EPYC).", "Together these used 6.9 vCPU-minutes."]}}